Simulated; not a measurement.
{"formula": "Sr2RhRuO8", "space_group": "P1", "property": "altermagnetism and spin splitting", "method": {"name": "r²SCAN", "program": "dft", "known_error": "Its classing of a given order agreed with a second analysis for all 137 antiferromagnets in our tests, so it is as sure as the calculated order and structure."}, "notes": ["These values belong to the calculated collinear order, which may well not be the real one, and another order would have others.", "The remaining notes are on the crystal's structure and ground state.", "The ground state leaves out spin–orbit coupling, which is strong on Rh and Ru, and can change or remove the moments, and with them the order and any gap.", "r²SCAN can choose the wrong magnetic order, or give one to a crystal that really has none."], "caution": "The crystal's structure or ground state is in some doubt; see the notes after the results.", "structure": {"cell": {"a": 5.275, "b": 5.995, "c": 6.172, "alpha": 76.57, "beta": 68.54, "gamma": 75.9}, "sites": [["Sr", "1a", 0, 0, 0], ["Sr", "1a", 0.2584, 0.3503, 0.3197], ["Rh", "1a", 0.6307, 0.1909, 0.656], ["Ru", "1a", 0.6192, 0.6839, 0.6522], ["O", "1a", 0.3992, 0.5248, 0.5922], ["O", "1a", 0.4082, 0.1596, 0.9731], ["O", "1a", 0.4079, 0.9822, 0.6015], ["O", "1a", 0.4633, 0.6384, 0.9607], ["O", "1a", 0.8001, 0.234, 0.3279], ["O", "1a", 0.8384, 0.8858, 0.7083], ["O", "1a", 0.8665, 0.3596, 0.7115], ["O", "1a", 0.8716, 0.6943, 0.3662]], "relaxed_in": "r²SCAN", "starting_structure": "a calculated one from the Alexandria database"}, "values": {"is_altermagnet": false, "largest_spin_moment_within_a_sphere_μB": 0.84}, "ground_state": {"method": "r²SCAN", "program": "dft", "energy_above_hull_meV_per_atom": 117, "magnetic_order": "antiferromagnetic"}, "notes_on_the_results": {"notes": ["In the calculated order, spins are parallel out to 5.27 Å, and opposed in all of the Rh–Rh pairs at 6.00 Å and in all at 6.17 Å. The real crystal's pattern can be another.", "It isn't an altermagnet, since a translation takes one spin's atoms to the other's, which makes the two spins' bands the same at every k-point. None of the orders that were searched is one.", "The remaining notes are on the crystal's structure and ground state.", "The crystal's relaxation began in space group P-1 with 12 atoms in the primitive cell, and didn't keep that symmetry.", "Against the structure on which the magnetic orders were first compared, the lowest one's relaxation strains the crystal by up to 1.7% and shifts atoms by up to 0.24 Å.", "Without a U, the gap in r²SCAN of a compound with moments on an open d shell can be several times too narrow."]}}